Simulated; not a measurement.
{"material": "Al₃Sc(111) on YOF(0001) (rhombohedral oxyfluoride structure)", "family": "metal films on oxides and halides", "design": {"metal": "Al3Sc(111)", "substrate": "YOF(0001)"}, "interface": "Al₃Sc(111) on YOF(0001) (rhombohedral oxyfluoride structure)", "metal_structure": "L1₂", "model": "A clean film on a clean face, at 0 K. It is strained to a common cell with at least six of its atoms to a layer, and never to a smaller one or a multiple of that, even where the two lattices match, so it usually meets the face at many different sites. The work of adhesion is the work to part them, or twice the metal's surface energy if that is less. The contact angle follows from it by the Young–Dupré equation.", "method": "r²SCAN+rVV10 with PAW at 450 eV, in the DFT code. The learned potential PET-MAD searched for the face's reconstruction and the film's placing, and DFT relaxed the lowest that it found, with the ceramic's lower half held and the film's outer layers rigid. There is no dipole correction. Each material's crystal and surface energy, and an insulator's band edges, were calculated once beforehand, and aren't among this design's timed runs.", "check_against_measurements": {"summary": "The work of adhesion was compared with published wetting, mostly read at second hand (Harding 1970, Ogino 1973, Li 1992, Gladkikh 2015, and others). Nearly all is of liquid drops, whose works were divided by 0.78, the median ratio of the liquids' measured tensions to the calculated surface energies. On 46 pairs, changes were 0.73 J/m² off, against 0.84 for predicting none, but changes of substrate alone were no better than predicting none, and Fe, Co and Ni on silica came out about 1 J/m² too low. So the least change is supported only for a change of metal. A single contact angle, fitted to all pairs, does better, at 0.60. Pairs that reacted in the laboratory were left out, though some are allowed here, such as Ti on MgO. The angle was not scored, and the height and the barrier are unchecked. Three pairs that were found later, on Y₂O₃ and BaTiO₃, were missed by 0.4 to 0.6 J/m², and leave those figures nearly as they are. Only 16 of the listed crystals were compared, so the rest are unchecked, as are films of Sb, Bi and compounds.", "properties": {"work of adhesion": {"bar": "missed, with an error in a change of 0.73 J/m² where at most 0.45 was allowed, and 73% of signs right where 80% were needed", "least_change_taken_as_resolved": "0.8 J/m²"}}, "failed": {"a work of adhesion's change between two substrates": "an error in a change of 0.68 J/m², against a bar of 0.45 and 0.60 for predicting no change"}}, "warnings": ["The film is perfectly ordered, and none of its elements is let gather at a face. Its contact angle is only formal."], "work_of_adhesion_J_per_m2": 0.47, "work_to_part_J_per_m2": 0.47, "work_to_part_before_sides_relax_J_per_m2": 0.84, "work_to_part_by_PET_MAD_J_per_m2": 0.42, "contact_angle_degrees": 133, "metal_surface_energy_J_per_m2": 1.5, "ceramic_surface_energy_mean_of_both_faces_J_per_m2": 0.68, "first_layer_above_highest_ceramic_atom_angstrom": 2.22, "first_layer_to_nearest_ceramic_atom": {"Al–F": {"least_angstrom": 2.86, "mean_angstrom": 3.19}, "Al–Y": {"least_angstrom": 3.79, "mean_angstrom": 3.98}, "Al–O": {"least_angstrom": 4.27, "mean_angstrom": 4.47}, "Sc–F": {"least_angstrom": 2.15, "mean_angstrom": 2.15}, "Sc–Y": {"least_angstrom": 3.81, "mean_angstrom": 3.81}, "Sc–O": {"least_angstrom": 4.39, "mean_angstrom": 4.4}}, "in_the_top_angstrom_of_a_cell_of_the_bare_face": "1 F", "area_angstrom2": 86.9, "film_principal_strains": [0.0024, 0.0024], "angle_as_laid_between_film_shortest_in_plane_bond_and_face_shortest_repeat_degrees": 10.9, "k_mesh": [3, 3, 1], "electron_barrier_with_HSE06_edges_eV": 2.36, "ceramic_HSE06_gap_on_its_mesh_eV": 6.66, "barrier_range_over_the_middle_atoms_eV": 0.44, "barrier_definition": "The bulk's HSE06 conduction edge, lined up on the electrostatic potential at the slab's middle atoms, less the slab's r²SCAN+rVV10 Fermi level. The range is the span of those atoms' line-ups. That span is between single sites of a thin, relaxed slab, and isn't the mean's error. In 173 test designs the innermost atoms alone moved the mean by at most about 0.25 eV.", "bulk_HSE06_and_r2SCAN_edges_seconds_on_16_CPUs": 13, "crystals": ["YOF is indexed in R-3m, with a = 3.786 Å, c = 18.834 Å, as DFT relaxed it. It started from the Crystallography Open Database's entry 2106385, which PET-MAD relaxed first.", "Al₃Sc is indexed in Pm-3m, with a = 4.079 Å, as DFT relaxed it. It started from the Materials Project's entry mp-2121, which PET-MAD relaxed first."], "structure_relaxed_by_PET_MAD": {"cell_angstrom": [[-1.893, 9.836, 0.0], [-7.572, -6.558, 0.0], [0.0, 0.0, 31.831]], "elements": ["F", "F", "F", "F", "F", "F", "F", "Y", "Y", "Y", "Y", "Y", "Y", "Y", "O", "O", "O", "O", "O", "O", "O", "O", "O", "O", "O", "O", "O", "O", "Y", "Y", "Y", "Y", "Y", "Y", "Y", "F", "F", "F", "F", "F", "F", "F", "F", "F", "F", "F", "F", "F", "F", "Y", "Y", "Y", "Y", "Y", "Y", "Y", "O", "O", "O", "O", "O", "O", "O", "O", "O", "O", "O", "O", "O", "O", "Y", "Y", "Y", "Y", "Y", "Y", "Y", "F", "F", "F", "F", "F", "F", "F", "Al", "Al", "Al", "Al", "Al", "Al", "Al", "Al", "Al", "Sc", "Sc", "Sc", "Al", "Al", "Al", "Al", "Al", "Al", "Al", "Al", "Al", "Sc", "Sc", "Sc", "Al", "Al", "Al", "Al", "Al", "Al", "Al", "Al", "Al", "Sc", "Sc", "Sc", "Al", "Al", "Al", "Al", "Al", "Al", "Al", "Al", "Al", "Sc", "Sc", "Sc"], "positions_angstrom": [[-7.573, -0.001, 5.5], [-5.68, 3.278, 5.5], [-3.787, 6.556, 5.5], [-5.68, -3.28, 5.5], [-3.787, -0.001, 5.5], [-1.894, 3.278, 5.5], [-1.894, 9.835, 5.5], [-5.68, 1.092, 6.562], [-3.786, 4.37, 6.562], [-1.894, 7.649, 6.562], [-3.786, -2.187, 6.562], [-1.894, 1.092, 6.562], [-7.572, -2.187, 6.562], [-7.572, 4.37, 6.562], [-3.787, 2.185, 7.126], [-1.894, 5.464, 7.126], [-7.573, 2.185, 7.126], [-1.894, -1.094, 7.126], [-7.573, -4.373, 7.126], [-5.68, -1.094, 7.126], [-5.68, 5.464, 7.126], [-5.679, 1.092, 8.813], [-3.786, 4.371, 8.813], [-1.893, 7.65, 8.813], [-3.786, -2.187, 8.813], [-1.893, 1.092, 8.813], [-7.572, -2.187, 8.813], [-7.572, 4.371, 8.813], [-3.786, 2.185, 9.375], [-1.893, 5.464, 9.375], [-7.572, 2.185, 9.375], [-1.893, -1.094, 9.375], [-7.572, -4.372, 9.375], [-5.679, -1.094, 9.375], [-5.679, 5.464, 9.375], [-7.572, 0.0, 10.426], [-5.679, 3.279, 10.426], [-3.786, 6.558, 10.426], [-5.679, -3.279, 10.426], [-3.786, 0.0, 10.426], [-1.893, 3.279, 10.426], [0.0, 0.0, 10.426], [-3.776, 2.196, 11.844], [-1.894, 5.465, 11.838], [-7.557, 2.156, 11.857], [-1.893, -1.107, 11.845], [-7.606, -4.37, 11.857], [-5.692, -1.086, 11.845], [-5.66, 5.493, 11.857], [-7.555, 0.002, 12.847], [-5.659, 3.287, 12.812], [-3.797, 6.573, 12.848], [-5.698, -3.266, 12.811], [-3.788, 0.0, 12.836], [-1.901, 3.264, 12.845], [-1.898, 9.815, 12.81], [-5.624, 1.098, 13.469], [-3.749, 4.399, 13.451], [-1.89, 7.604, 13.45], [-3.819, -2.14, 13.467], [-1.922, 1.044, 13.465], [-7.613, -2.166, 13.447], [-7.572, 4.37, 13.338], [-7.468, 0.04, 15.218], [-5.679, 3.331, 15.087], [-3.876, 6.629, 15.226], [-5.727, -3.308, 15.082], [-3.786, -0.002, 15.421], [-1.906, 3.168, 15.219], [-1.853, 9.814, 15.074], [-5.659, 1.205, 15.72], [-3.758, 4.412, 15.674], [-1.867, 7.612, 15.675], [-3.901, -2.225, 15.717], [-1.81, 1.018, 15.714], [-7.62, -2.183, 15.671], [-7.576, 4.368, 15.552], [-4.121, 2.622, 17.066], [-1.891, 5.466, 16.543], [-7.501, 2.4, 16.924], [-1.306, -0.993, 17.083], [-7.42, -4.579, 16.946], [-5.888, -1.616, 17.071], [-5.938, 5.433, 16.949], [-9.098, -2.689, 19.271], [-5.357, 8.149, 19.349], [-7.258, 2.589, 18.965], [-9.259, 5.02, 18.959], [-11.024, -0.598, 19.269], [-5.395, 0.578, 19.352], [-10.038, -5.438, 19.359], [-6.175, 5.522, 18.957], [-8.252, 0.021, 19.273], [-6.258, -2.116, 19.197], [-10.159, 2.2, 19.198], [-4.375, 3.213, 19.197], [-6.634, -0.52, 21.596], [-10.394, 3.837, 21.599], [-4.732, 4.925, 21.562], [-6.617, 7.096, 21.597], [-8.506, 1.648, 21.564], [-10.382, -3.817, 21.601], [-7.563, -3.279, 21.563], [-11.358, 1.075, 21.597], [-5.683, 2.198, 21.594], [-3.78, 0.002, 21.666], [-7.568, 4.377, 21.465], [-9.459, -1.089, 21.691], [-7.878, 6.015, 23.976], [-9.772, 0.55, 23.976], [-4.093, 1.643, 23.976], [-7.878, -1.636, 23.976], [-11.664, 2.736, 23.976], [-5.986, 3.829, 23.976], [-5.039, -1.089, 23.976], [-8.825, 3.282, 23.976], [-10.718, -2.182, 23.976], [-8.825, -4.368, 23.976], [-5.039, 6.561, 23.976], [-6.932, 1.097, 23.976], [-9.14, -2.729, 26.331], [-5.354, 8.201, 26.331], [-7.248, 2.736, 26.331], [-9.14, 4.922, 26.331], [-11.034, -0.543, 26.331], [-5.354, 0.55, 26.331], [-10.087, -5.461, 26.331], [-6.301, 5.468, 26.331], [-8.194, 0.004, 26.331], [-6.301, -2.182, 26.331], [-10.087, 2.19, 26.331], [-4.408, 3.282, 26.331]]}, "structure_relaxed_by_DFT": {"cell_angstrom": [[-1.893, 9.836, 0.0], [-7.572, -6.558, 0.0], [0.0, 0.0, 31.831]], "elements": ["F", "F", "F", "F", "F", "F", "F", "Y", "Y", "Y", "Y", "Y", "Y", "Y", "O", "O", "O", "O", "O", "O", "O", "O", "O", "O", "O", "O", "O", "O", "Y", "Y", "Y", "Y", "Y", "Y", "Y", "F", "F", "F", "F", "F", "F", "F", "F", "F", "F", "F", "F", "F", "F", "Y", "Y", "Y", "Y", "Y", "Y", "Y", "O", "O", "O", "O", "O", "O", "O", "O", "O", "O", "O", "O", "O", "O", "Y", "Y", "Y", "Y", "Y", "Y", "Y", "F", "F", "F", "F", "F", "F", "F", "Al", "Al", "Al", "Al", "Al", "Al", "Al", "Al", "Al", "Sc", "Sc", "Sc", "Al", "Al", "Al", "Al", "Al", "Al", "Al", "Al", "Al", "Sc", "Sc", "Sc", "Al", "Al", "Al", "Al", "Al", "Al", "Al", "Al", "Al", "Sc", "Sc", "Sc", "Al", "Al", "Al", "Al", "Al", "Al", "Al", "Al", "Al", "Sc", "Sc", "Sc"], "positions_angstrom": [[-7.573, -0.001, 5.5], [-5.68, 3.278, 5.5], [-3.787, 6.556, 5.5], [-5.68, -3.28, 5.5], [-3.787, -0.001, 5.5], [-1.894, 3.278, 5.5], [-1.894, 9.835, 5.5], [-5.68, 1.092, 6.562], [-3.786, 4.37, 6.562], [-1.894, 7.649, 6.562], [-3.786, -2.187, 6.562], [-1.894, 1.092, 6.562], [-7.572, -2.187, 6.562], [-7.572, 4.37, 6.562], [-3.787, 2.185, 7.126], [-1.894, 5.464, 7.126], [-7.573, 2.185, 7.126], [-1.894, -1.094, 7.126], [-7.573, -4.373, 7.126], [-5.68, -1.094, 7.126], [-5.68, 5.464, 7.126], [-5.679, 1.092, 8.813], [-3.786, 4.371, 8.813], [-1.893, 7.65, 8.813], [-3.786, -2.187, 8.813], [-1.893, 1.092, 8.813], [-7.572, -2.187, 8.813], [-7.572, 4.371, 8.813], [-3.786, 2.185, 9.375], [-1.893, 5.464, 9.375], [-7.572, 2.185, 9.375], [-1.893, -1.094, 9.375], [-7.572, -4.372, 9.375], [-5.679, -1.094, 9.375], [-5.679, 5.464, 9.375], [-7.572, 0.0, 10.426], [-5.679, 3.279, 10.426], [-3.786, 6.558, 10.426], [-5.679, -3.279, 10.426], [-3.786, 0.0, 10.426], [-1.893, 3.279, 10.426], [0.0, 0.0, 10.426], [-3.781, 2.2, 11.796], [-1.892, 5.466, 11.781], [-7.546, 2.162, 11.795], [-1.882, -1.101, 11.796], [-7.604, -4.379, 11.795], [-5.691, -1.094, 11.797], [-5.669, 5.5, 11.794], [-7.532, -0.024, 12.854], [-5.662, 3.295, 12.803], [-3.781, 6.607, 12.853], [-5.697, -3.27, 12.802], [-3.784, 0.003, 12.874], [-1.933, 3.261, 12.853], [-1.887, 9.817, 12.802], [-5.624, 1.096, 13.424], [-3.772, 4.448, 13.405], [-1.833, 7.604, 13.407], [-3.811, -2.138, 13.423], [-1.917, 1.048, 13.423], [-7.64, -2.21, 13.407], [-7.57, 4.373, 13.331], [-7.408, -0.043, 15.143], [-5.66, 3.304, 14.999], [-3.824, 6.725, 15.143], [-5.702, -3.274, 14.994], [-3.783, 0.003, 15.362], [-2.012, 3.166, 15.138], [-1.88, 9.815, 14.996], [-5.672, 1.222, 15.703], [-3.809, 4.476, 15.652], [-1.789, 7.626, 15.655], [-3.897, -2.242, 15.7], [-1.783, 1.029, 15.7], [-7.643, -2.26, 15.655], [-7.571, 4.375, 15.572], [-4.245, 2.761, 17.11], [-1.89, 5.467, 16.428], [-7.553, 2.259, 16.555], [-1.158, -0.956, 17.11], [-7.52, -4.404, 16.545], [-5.924, -1.776, 17.104], [-5.756, 5.453, 16.558], [-9.088, -2.701, 19.336], [-5.338, 8.152, 19.429], [-7.262, 2.746, 19.367], [-9.128, 4.97, 19.368], [-11.039, -0.565, 19.333], [-5.41, 0.596, 19.43], [-10.017, -5.398, 19.431], [-6.269, 5.473, 19.367], [-8.212, 0.058, 19.334], [-6.245, -2.12, 19.206], [-10.137, 2.229, 19.205], [-4.385, 3.239, 19.208], [-6.624, -0.491, 21.705], [-10.384, 3.872, 21.72], [-4.71, 4.953, 21.704], [-6.589, 7.114, 21.72], [-8.49, 1.659, 21.702], [-10.354, -3.799, 21.705], [-7.56, -3.258, 21.703], [-11.354, 1.086, 21.703], [-5.68, 2.205, 21.72], [-3.765, 0.026, 21.799], [-7.55, 4.397, 21.844], [-9.444, -1.068, 21.818], [-7.866, 6.037, 24.121], [-9.759, 0.573, 24.121], [-4.08, 1.666, 24.121], [-7.866, -1.613, 24.121], [-11.652, 2.759, 24.121], [-5.973, 3.852, 24.121], [-5.026, -1.067, 24.121], [-8.812, 3.305, 24.121], [-10.705, -2.16, 24.121], [-8.812, -4.345, 24.121], [-5.026, 6.584, 24.121], [-6.92, 1.119, 24.121], [-9.128, -2.706, 26.477], [-5.342, 8.223, 26.477], [-7.235, 2.759, 26.477], [-9.128, 4.944, 26.477], [-11.021, -0.52, 26.477], [-5.342, 0.573, 26.477], [-10.074, -5.438, 26.477], [-6.288, 5.491, 26.477], [-8.182, 0.026, 26.477], [-6.288, -2.16, 26.477], [-10.074, 2.212, 26.477], [-4.395, 3.305, 26.477]]}, "notes_on_the_results": {"warnings": ["The ceramic's highest atom, from which the height is taken, is one F that stands 0.41 Å higher than the top of the bare face. It needn't have risen alone."]}, "run_times": ["search of a film's placings with PET-MAD (132 atoms): 118 s on 16 vCPUs (AMD EPYC).", "r²SCAN+rVV10 relaxation of a slab, 5 runs (48 to 132 atoms): 33 to 693 s each on 16 vCPUs (AMD EPYC, Intel Xeon).", "r²SCAN+rVV10 levels of a slab (132 atoms): 58 s on 16 vCPUs (AMD EPYC)."]}